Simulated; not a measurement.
{"material": "amorphous SiO₂/largely crystalline HfO₂ with an oxide layer of 50% Ag and 50% Ba", "family": "dipole layers between amorphous silica and largely crystalline hafnia", "design": {"dopant": "Ag", "codopant": "Ba", "share": 50}, "added_cations_1e14_per_cm2": {"Ag": 3.63, "Ba": 3.63}, "method": "Learned potentials made this structure. NEP89 quenched the two films, and PET-MAD relaxed them, and then, with every mass set to 25 u, melted the middle of the stack at 5000 K, held it at 3200 K for 4.5 ps, cooled it to 1400 K in 9 ps and then to 100 K, and relaxed it. r²SCAN at 500 eV (PAW, Γ point, dipole correction) then relaxed it for up to 12 steps, towards 0.12 eV/Å. Atoms tagged 0 stayed where the potentials put them, and those tagged 2 moved as one body. The undoped stacks' and crystalline oxides' values were calculated beforehand in the DFT code, with the same PAW files. A threshold shift is the vacuum step of a blank, which is the same stack with a layer of HfO₂, less this stack's.", "check_against_measurements": "This method missed its check: for six elements, differences between mean shifts were 0.32 V off, where 0.25 was allowed and predicting no change gives 0.44. That supports a large change's direction, and not its size. The other quantities are unchecked. No measured shift was compared for Ag. No measured shift was compared for Ba.", "limits": "There is no silicon channel, gate metal or fixed charge, and the layer was put at the interface by hand. The potentials have no explicit long-range electrostatics. PET-MAD's energies favour large dipoles more than r²SCAN's do, so it probably exaggerates differences between layers. The slab's free faces can set its gap. The melt's height is fixed by an assumed volume for each oxide, which the added thickness mostly repeats.", "note": "This is one small glass. Its step scatters from glass to glass by 0.6 to 1.2 V, depending on the layer, so only the mean of many is a prediction. A state's shares are as the DFT code divides it among the atoms, and another division would give other shares.", "zero_of_the_shifts": "The blank only adds HfO₂ to HfO₂, which should shift nothing, yet its vacuum step lies 0.26 ± 0.05 V from that of the stack with no layer, for an unknown cause. So the zero of these shifts is unsure by about that much, and those from the blank were mostly more negative than the measured ones.", "threshold_shift_of_all_cells_V": {"mean": -1.157, "standard_error": 0.089, "cells": 121, "mean_from_the_stack_with_no_layer": -0.899}, "r2SCAN": {"vacuum_step_hafnia_less_silica_eV": 1.032, "slab_gap_eV": 2.691, "highest_filled_state_shares": {"O": 0.35, "Si": 0.01, "Hf": 0.01, "Ag": 0.62, "Ba": 0.01}, "lowest_empty_state_shares": {"O": 0.58, "Si": 0.16, "Hf": 0.0, "Ag": 0.26, "Ba": 0.01}, "threshold_shift_V": -2.0, "largest_force_left_eV_per_angstrom": 1.176, "dopants": {"Ag": {"effective_coordination_number": 3.01, "oxygen_bond_angstrom": 2.232, "share_of_its_oxygens_on_Si": 0.67, "share_of_its_oxygens_on_Hf": 0.33}, "Ba": {"effective_coordination_number": 4.89, "oxygen_bond_angstrom": 2.658, "share_of_its_oxygens_on_Si": 0.41, "share_of_its_oxygens_on_Hf": 0.65}}, "Si_O_Si_bridges": 45, "oxygens_on_one_Si": 6, "O_O_bonds": 0}, "structure_from_the_learned_potentials": {"cell_angstrom": [10.5, 10.5, 29.0], "elements": "O O O Si O O Si O O Si Si Si O O Si Si O Si O Si O Si Si Si O O Si O Si O O O Si Si O O Si O O Si O O Si O O O O O O O O O O Si O Si Si O O Si O O O O O O O O Si O O O O Hf Hf O O O O O O O O Hf Hf O O Hf O O O Hf O O O O Hf Hf O O O O Hf O Hf O O O Hf O Hf Hf O O O O O Hf Hf Hf O O O Hf Hf O O Hf O Hf O O O Hf O Hf O O O O Hf O Hf O Ag O O O Ag O Ba Ba Ag O Ag Ba O Ba", "tags": "01101111001111000100001000001101110101111011110100001100111001111000101021211221222121121211111111222211122221221211122112212211122222112112221111111111111111", "positions_angstrom": [[9.99, 1.163, 5.25], [5.533, 3.375, 14.833], [2.243, 8.331, 14.164], [6.334, 0.602, 7.04], [9.895, 8.08, 9.214], [1.1, 2.39, 12.421], [0.038, 3.2, 11.531], [7.2, 1.118, 10.695], [8.33, 4.993, 7.743], [7.31, 4.896, 9.007], [1.191, 2.831, 8.638], [4.267, 8.837, 9.623], [7.671, 3.753, 10.086], [0.448, 3.338, 9.969], [10.016, 8.405, 7.631], [2.273, 7.023, 6.86], [2.165, 5.665, 5.962], [8.548, 7.593, 10.053], [5.89, 4.426, 8.326], [10.462, 2.546, 6.04], [2.137, 4.033, 8.032], [7.879, 7.685, 5.817], [3.708, 4.91, 12.386], [8.198, 4.75, 6.126], [9.816, 9.944, 7.13], [5.176, 10.099, 6.488], [4.969, 8.501, 6.71], [7.59, 0.715, 6.022], [6.274, 4.1, 13.577], [7.481, 6.423, 9.612], [8.616, 7.689, 7.255], [7.576, 4.785, 14.202], [0.062, 6.283, 11.814], [7.616, 2.598, 11.236], [2.608, 6.528, 8.385], [10.348, 4.708, 12.043], [9.007, 10.452, 5.805], [3.489, 3.343, 12.699], [3.351, 5.154, 10.8], [6.809, 10.224, 9.998], [5.248, 5.191, 12.833], [3.49, 7.952, 6.266], [1.725, 6.84, 14.168], [7.816, 9.011, 10.377], [0.841, 10.493, 10.664], [2.728, 0.988, 13.867], [8.546, 9.016, 5.053], [0.338, 6.932, 13.262], [6.987, 0.029, 8.405], [0.841, 7.789, 6.91], [8.214, 6.169, 5.283], [1.482, 3.083, 5.679], [3.68, 7.636, 10.516], [2.688, 1.954, 12.606], [6.249, 7.796, 5.972], [5.566, 3.624, 6.928], [2.684, 6.44, 10.033], [9.179, 7.031, 11.427], [2.156, 1.602, 8.918], [2.477, 4.132, 6.447], [10.492, 2.224, 7.622], [9.157, 2.376, 11.699], [5.352, 9.721, 10.437], [3.044, 9.804, 9.262], [2.752, 5.796, 13.362], [5.664, 2.043, 7.24], [4.088, 3.887, 6.299], [4.992, 8.235, 8.299], [2.242, 0.466, 10.081], [6.736, 4.058, 5.879], [1.206, 6.58, 10.704], [9.41, 3.754, 5.696], [3.613, 0.431, 21.933], [10.496, 0.077, 20.066], [2.2, 5.688, 22.418], [4.808, 1.782, 19.788], [1.833, 9.436, 20.37], [8.821, 2.189, 23.897], [8.823, 9.185, 23.898], [2.793, 5.664, 20.292], [1.085, 0.438, 22.132], [6.336, 3.939, 22.133], [0.764, 9.189, 23.944], [3.976, 3.731, 19.87], [10.117, 0.437, 23.525], [9.758, 9.916, 15.497], [5.26, 5.229, 19.425], [2.202, 9.188, 22.418], [5.304, 8.04, 15.781], [8.822, 5.689, 23.9], [8.157, 4.022, 18.0], [8.018, 8.869, 18.7], [8.834, 0.387, 18.403], [6.588, 9.946, 17.669], [7.545, 2.3, 20.27], [1.28, 0.628, 18.608], [4.311, 7.076, 19.912], [6.546, 1.044, 19.093], [8.865, 7.432, 21.94], [3.571, 9.185, 23.891], [8.865, 0.433, 21.942], [0.763, 2.189, 23.945], [7.066, 3.385, 16.264], [7.899, 5.493, 20.276], [8.978, 3.758, 19.852], [6.337, 0.44, 22.132], [3.612, 3.935, 21.934], [1.084, 3.938, 22.13], [4.865, 7.438, 23.519], [0.186, 4.453, 18.978], [7.453, 9.189, 22.425], [2.2, 2.189, 22.417], [7.25, 9.61, 20.304], [6.011, 2.188, 23.946], [2.985, 3.679, 18.155], [3.771, 0.041, 17.68], [10.227, 2.136, 19.985], [4.864, 0.437, 23.518], [10.117, 3.937, 23.524], [4.875, 8.856, 17.537], [3.504, 7.316, 18.106], [1.086, 7.437, 22.131], [6.338, 7.439, 22.134], [1.205, 2.766, 18.622], [4.865, 3.937, 23.518], [6.012, 5.687, 23.947], [8.444, 2.134, 15.607], [3.223, 0.273, 19.634], [8.485, 7.113, 17.696], [7.452, 2.189, 22.424], [3.57, 2.186, 23.888], [3.572, 5.689, 23.889], [0.765, 5.687, 23.944], [10.117, 7.437, 23.524], [6.385, 5.333, 16.636], [7.11, 5.8, 18.441], [3.614, 7.433, 21.933], [2.401, 2.258, 20.304], [6.13, 7.583, 18.767], [8.862, 3.936, 21.942], [7.452, 5.688, 22.426], [6.011, 9.19, 23.946], [9.588, 0.945, 16.607], [9.861, 8.806, 19.502], [0.631, 4.221, 15.831], [4.439, 9.171, 19.757], [3.145, 1.117, 11.28], [6.623, 3.004, 12.399], [9.629, 0.526, 9.402], [0.6, 2.308, 16.705], [3.92, 5.347, 16.247], [7.688, 7.175, 15.132], [4.135, 9.398, 14.553], [1.384, 6.181, 15.599], [3.13, 1.052, 15.96], [0.493, 9.97, 13.308], [6.214, 2.194, 17.527], [0.832, 6.924, 18.663]]}, "structure_after_r2SCAN": {"cell_angstrom": [10.5, 10.5, 29.0], "elements": "O O O Si O O Si O O Si Si Si O O Si Si O Si O Si O Si Si Si O O Si O Si O O O Si Si O O Si O O Si O O Si O O O O O O O O O O Si O Si Si O O Si O O O O O O O O Si O O O O Hf Hf O O O O O O O O Hf Hf O O Hf O O O Hf O O O O Hf Hf O O O O Hf O Hf O O O Hf O Hf Hf O O O O O Hf Hf Hf O O O Hf Hf O O Hf O Hf O O O Hf O Hf O O O O Hf O Hf O Ag O O O Ag O Ba Ba Ag O Ag Ba O Ba", "tags": "01101111001111000100001000001101110101111011110100001100111001111000101021211221222121121211111111222211122221221211122112212211122222112112221111111111111111", "positions_angstrom": [[9.99, 1.163, 5.25], [6.215, 3.701, 14.76], [2.58, 8.213, 13.568], [6.334, 0.602, 7.04], [9.907, 8.07, 9.205], [1.249, 2.469, 12.348], [0.104, 3.21, 11.523], [7.23, 1.094, 10.718], [8.33, 4.993, 7.743], [7.31, 4.896, 9.007], [1.214, 2.817, 8.632], [4.266, 8.825, 9.63], [7.778, 3.651, 9.928], [0.494, 3.336, 9.948], [10.016, 8.405, 7.631], [2.273, 7.023, 6.86], [2.165, 5.665, 5.962], [8.605, 7.587, 10.121], [5.89, 4.426, 8.326], [10.462, 2.546, 6.04], [2.137, 4.033, 8.032], [7.879, 7.685, 5.817], [3.831, 4.796, 12.229], [8.198, 4.75, 6.126], [9.816, 9.944, 7.13], [5.176, 10.099, 6.488], [4.969, 8.501, 6.71], [7.59, 0.715, 6.022], [6.594, 4.412, 13.345], [7.565, 6.378, 9.689], [8.616, 7.689, 7.255], [7.82, 5.374, 13.472], [0.134, 6.277, 11.881], [7.728, 2.59, 11.175], [2.608, 6.528, 8.385], [10.321, 4.714, 11.981], [9.007, 10.452, 5.805], [3.775, 3.204, 12.454], [3.45, 5.092, 10.644], [6.819, 10.214, 10.008], [5.306, 5.244, 12.694], [3.49, 7.952, 6.266], [2.028, 6.786, 14.008], [7.807, 8.983, 10.371], [0.801, 10.496, 10.531], [2.798, 1.043, 13.839], [8.546, 9.016, 5.053], [0.482, 6.84, 13.36], [6.987, 0.029, 8.405], [0.841, 7.789, 6.91], [8.214, 6.169, 5.283], [1.482, 3.083, 5.679], [3.705, 7.614, 10.507], [2.804, 1.927, 12.541], [6.249, 7.796, 5.972], [5.566, 3.624, 6.928], [2.718, 6.409, 10.031], [9.318, 7.15, 11.494], [2.186, 1.588, 8.862], [2.477, 4.132, 6.447], [10.492, 2.224, 7.622], [9.26, 2.314, 11.624], [5.354, 9.722, 10.423], [3.037, 9.759, 9.207], [2.748, 5.562, 13.155], [5.664, 2.043, 7.24], [4.088, 3.887, 6.299], [4.992, 8.235, 8.299], [2.228, 0.429, 10.01], [6.736, 4.058, 5.879], [1.263, 6.544, 10.734], [9.41, 3.754, 5.696], [4.744, 0.636, 21.69], [11.589, 0.279, 19.833], [3.332, 5.893, 22.174], [5.914, 2.033, 19.375], [2.987, 9.63, 20.131], [9.952, 2.394, 23.654], [9.954, 9.39, 23.655], [3.888, 5.872, 20.047], [2.217, 0.643, 21.889], [7.468, 4.144, 21.89], [1.895, 9.394, 23.701], [4.976, 3.957, 19.627], [11.248, 0.642, 23.281], [10.125, 10.316, 15.403], [6.305, 5.416, 19.169], [3.333, 9.392, 22.175], [6.143, 8.249, 15.498], [9.953, 5.894, 23.656], [9.13, 4.2, 17.731], [9.152, 8.982, 18.452], [9.863, 0.579, 18.381], [7.746, 9.997, 17.37], [8.614, 2.475, 20.042], [2.419, 0.833, 18.42], [5.419, 7.298, 19.681], [7.68, 1.047, 19.047], [9.996, 7.637, 21.697], [4.703, 9.39, 23.648], [9.996, 0.638, 21.698], [1.894, 2.394, 23.702], [7.9, 3.622, 16.042], [8.988, 5.692, 20.02], [10.02, 3.938, 19.608], [7.469, 0.645, 21.889], [4.743, 4.14, 21.691], [2.215, 4.143, 21.886], [5.996, 7.643, 23.276], [1.183, 4.644, 18.688], [8.584, 9.394, 22.182], [3.331, 2.394, 22.174], [8.35, 9.724, 20.069], [7.142, 2.393, 23.703], [3.963, 3.887, 17.901], [4.82, 0.236, 17.344], [11.316, 2.346, 19.783], [5.996, 0.642, 23.275], [11.248, 4.142, 23.28], [5.945, 9.092, 17.314], [4.562, 7.575, 17.919], [2.218, 7.642, 21.888], [7.469, 7.644, 21.891], [2.198, 2.912, 18.351], [5.996, 4.142, 23.275], [7.143, 5.892, 23.703], [9.385, 2.861, 15.04], [4.313, 0.527, 19.361], [9.528, 7.25, 17.412], [8.583, 2.394, 22.181], [4.701, 2.391, 23.645], [4.703, 5.894, 23.646], [1.896, 5.892, 23.701], [11.248, 7.642, 23.28], [7.322, 5.562, 16.403], [8.149, 5.984, 18.209], [4.745, 7.638, 21.69], [3.491, 2.477, 20.062], [7.195, 7.754, 18.541], [9.993, 4.141, 21.698], [8.583, 5.894, 22.183], [7.142, 9.395, 23.702], [9.942, 1.382, 16.461], [10.992, 8.987, 19.25], [0.892, 4.529, 15.959], [5.62, 9.483, 19.452], [3.129, 0.982, 11.239], [6.792, 3.156, 12.293], [9.56, 0.613, 9.382], [1.144, 2.422, 16.67], [4.726, 5.58, 16.119], [8.465, 7.371, 14.893], [4.416, 8.424, 14.434], [2.041, 6.416, 15.553], [3.904, 0.637, 15.588], [0.752, 10.018, 13.278], [7.83, 1.982, 17.205], [1.928, 7.117, 18.517]]}, "run_times": ["melt and quench of 2 cells with the learned potential PET-MAD, 64 runs (158 atoms): 1,926 to 5,491 s each on 4 vCPUs (AMD EPYC, Intel Xeon).", "r²SCAN relaxation, 122 runs (158 atoms): 113 to 1,238 s each on 16 vCPUs (AMD EPYC, Intel Xeon).", "HSE06 single point, 3 runs (158 atoms): 436 to 869 s each on 16 vCPUs (AMD EPYC, Intel Xeon)."]}